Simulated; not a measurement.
{"formula": "RbK2Au3P2", "space_group": "R-3m", "property": "band gap", "method": {"name": "HSE06, without phonons or spin–orbit coupling, but for the values that name the coupling", "program": "dft", "known_error": "In our tests on 150 semiconductors to which it gave 1 to 4 eV, HSE06 missed the measured gap by 0.3 eV on average, and was up to about 1 eV too narrow in ionic ones."}, "notes": ["The change that spin–orbit coupling makes to the gap is from HSE06 made self-consistent with it.", "In our tests on 16 gaps under 4 eV, HSE06 with the coupling was 0.2 eV narrower than measured on average, and it can be 1 eV narrower in an ionic crystal.", "Coordinates of k are in the reciprocal axes of the conventional cell."], "values": {"band_gap_eV": 1.66, "gap_type": "direct", "valence_top_at": "zone-boundary point k = (0, 0, 1.5)", "conduction_bottom_at": "zone-boundary point k = (0, 0, 1.5)", "least_direct_gap_eV": 1.66, "band_gap_with_spin_orbit_eV": 1.42, "least_direct_gap_with_spin_orbit_eV": 1.42}, "structure": {"cell": {"a": 6.089, "c": 19.733}, "sites": [["Rb", "3a", 0, 0, 0], ["K", "6c", 0, 0, 0.4128], ["Au", "9d", 0.5, 0, 0.5], ["P", "6c", 0, 0, 0.2498]], "relaxed_in": "r²SCAN+rVV10", "starting_structure": "a calculated one, made by putting other elements into a structure from the Materials Project or the Crystallography Open Database and relaxing it with the learned potential PET-OMat"}, "ground_state": {"method": "r²SCAN+rVV10", "program": "dft", "energy_above_hull_meV_per_atom": 0, "band_gap_eV": 1.32, "band_gap_with_spin_orbit_eV": 1.07, "magnetic_order": "none"}, "run_times": {"this_property": ["HSE06 single point with band energies, 2 runs (8 atoms): 6 s (25 k-points, bands at 1 k-point) and 44 s (108 k-points, bands at 3 k-points) on 16 vCPUs (Intel Xeon).", "HSE06+SOC single point with band energies (8 atoms, 25 k-points, bands at 1 k-point): 46 s on 16 vCPUs (AMD EPYC).", "Together these used 26 vCPU-minutes."]}}